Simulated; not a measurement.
{"formula": "TbMgSn", "space_group": "I4/mmm", "property": "orbital make-up of the electronic states", "method": {"name": "r²SCAN, with Löwdin's projections of the states", "program": "our DFT code", "known_error": "In our tests on 61 crystals, our DFT code and VASP agreed within 0.05 eV on a centre and 1 point on a share nine times in ten, but another choice of orbitals often changes a share by 10 to 60% of itself, and typically moves a centre by 0.1 eV, or by 0.3 for an early metal's d and 0.7 for a metal's p."}, "notes": ["Our DFT code projects the states on free atoms' orbitals, made orthogonal by Löwdin's method, and our own script averages over energy, so counts and shares are approximate.", "A shell's centre is the mean energy of the middle 80% of its filled states, over all its element's atoms, and its marks are the means around their 10% and 90% points. Its count includes its share of the bonds, so a formally empty shell has one too.", "Energies are from the Fermi level, and states are counted down to −17 eV. A shell may have gaps between its marks, so its centre is a mean and needn't be a level. Weight in a distant band can pull a mark far out, and the centre too.", "Densities of states are of both spins, and are converged to about 5%, except beside narrow peaks and in dips. Those at the Fermi level are averaged over about 0.1 eV, so beside a steep edge they take in its tail.", "The rest of the states lies in shells that aren't named, such as most elements' outer s, or in no orbital, as between the atoms. Most metals' empty p shells aren't projected on, so their neighbours' counts and shares take in part of that weight.", "The d shell of Tb is wide enough to take in part of the neighbours' states, so its weight in the filled states and at the Fermi level can be too high.", "These states are calculated without spin–orbit coupling, which would split Sn 5p.", "The remaining notes are on the crystal's structure and ground state.", "Tb is calculated as trivalent, with its 4f electrons held in the core, so their moment and levels are left out. Its PAW file is pslibrary's, regenerated with an added f projector that was set by agreement with VASP.", "The ground state's values with spin–orbit coupling are our DFT code's without it, plus the changes that VASP finds in r²SCAN, since our DFT code can't add it with our PAW files that hold 4f electrons in the core."], "caution": "The crystal's structure or ground state is in some doubt; see the notes after the results.", "values": {"filled_shells": {"Tb 5d": {"electrons_per_atom": 2.3, "centre_eV": -1.72, "lower_mark_eV": -5.6, "upper_mark_eV": -0.4}, "Sn 5s": {"electrons_per_atom": 1.5, "centre_eV": -7.45, "lower_mark_eV": -8.3, "upper_mark_eV": -4.9}, "Sn 5p": {"electrons_per_atom": 3.5, "centre_eV": -2.09, "lower_mark_eV": -4.0, "upper_mark_eV": -0.7}}, "states_at_the_fermi_level_per_eV_per_atom": 0.34, "mean_states_per_eV_per_atom_in_ranges_from_the_fermi_level": {"−1.5 to 0 eV": 0.65, "−0.3 to 0 eV": 0.32, "0 to 0.3 eV": 0.33, "0 to 1.5 eV": 0.34}, "shares_at_the_fermi_level_percent": {"Tb 5d": 62, "Sn 5p": 23, "Sn 5s": 1, "the rest": 15}, "states_at_the_fermi_level_per_eV_per_atom_of_its_element": {"Tb 5d": 0.63, "Sn 5s": 0.011, "Sn 5p": 0.23}}, "structure": {"cell": {"a": 4.398, "c": 15.897}, "sites": [["Tb", "4e", 0, 0, 0.166], ["Mg", "4c", 0, 0.5, 0], ["Sn", "4e", 0, 0, 0.3641]], "relaxed_in": "r²SCAN", "starting_structure": "a calculated one from the Materials Project"}, "ground_state": {"method": "r²SCAN", "program": "our DFT code", "energy_above_hull_meV_per_atom": 0, "magnetic_order_without_4f_moments": "none"}, "notes_on_the_results": {"notes": ["Within 1.5 eV of the Fermi level the density of states, per eV and atom and averaged over about 0.1 eV, is highest (0.97) at −0.90 eV. It stays above half of that from −2.18 to −0.58 eV, which reaches beyond those 1.5 eV. Within 1.5 eV of the Fermi level it is lowest (0.26) at +0.50 eV.", "The remaining notes are on the crystal's structure and ground state.", "Learned potentials relaxed some other structures of this formula and put them higher, and DFT didn't calculate them, so one may still be lower."]}, "run_times": {"this_property": ["Our DFT code, r²SCAN single point with density of states (6 atoms, 9×9×9 k-mesh, 16×16×16 k-mesh for the density of states): 13 s on 16 vCPUs (AMD EPYC)."]}}